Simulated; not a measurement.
{"formula": "CrMn4Ru", "space_group": "C2", "property": "electric field gradients and quadrupole couplings", "method": {"name": "r²SCAN", "program": "dft", "known_error": "In our tests on 74 crystals, none a known magnet or with a U, 83 quadrupole couplings lay typically 10% from the measured ones, but small ones can be far off, and in four salts with nearly degenerate d orbitals Fe's Mössbauer splittings were mostly 1.6 to 3 times too large."}, "notes": ["The gradients are for atoms at rest. Vzz is the tensor's principal value of largest size. A coupling is the size of eQVzz/h, for the isotope's tabulated quadrupole moment Q (Stone, IAEA, INDC(NDS)-0833, 2021). A site's number counts its element's sites in the structure's order.", "The gradients are those of the magnetic state, whose order, uneven filling of the orbitals or slight distortion can give a site a gradient or an asymmetry that the structure's symmetry forbids. Where it makes a site's atoms differ, the largest is given. An NQR line leaves out the hyperfine field of that order, which would split it.", "The remaining notes are on the crystal's structure and ground state.", "r²SCAN puts the magnetic metals Cr, Fe and Co too low in energy beside many of their compounds, so one that has been made can seem unstable, most of all where that element is among its competing phases.", "r²SCAN can give a metal moments that are too large, or that the real one lacks, and can choose the wrong order.", "r²SCAN's large moments on Mn made several metals' volumes over 5% too large in our tests."], "caution": "Some of these results are doubtful; see the notes after them.", "structure": {"cell": {"a": 6.904, "b": 6.836, "c": 4.831, "beta": 132.78}, "sites": [["Cr", "2a", 0, 0, 0], ["Mn", "4c", 0.0648, 0.6268, 0.8046], ["Mn", "4c", 0.2478, 0.8912, 0.6947], ["Ru", "2b", 0, 0.2616, 0.5]], "relaxed_in": "r²SCAN", "starting_structure": "a calculated one from the Alexandria database"}, "values": {"sites": {"Cr": {"Vzz_1e21_V_per_m2": -1.07, "asymmetry": 0.24, "isotope": "53Cr", "quadrupole_coupling_size_MHz": 3.9, "highest_NQR_line_MHz": 1.97}, "Mn1": {"Vzz_1e21_V_per_m2": 2.45, "asymmetry": 0.68, "Vzz_axis": "towards a neighbouring Cr", "isotope": "55Mn", "quadrupole_coupling_size_MHz": 19.6, "highest_NQR_line_MHz": 5.47}, "Mn2": {"Vzz_1e21_V_per_m2": 2.27, "asymmetry": 0.63, "Vzz_axis": "at 74° to its shortest bond (to Mn)", "isotope": "55Mn", "quadrupole_coupling_size_MHz": 18.1, "highest_NQR_line_MHz": 5.09}, "Ru": {"Vzz_1e21_V_per_m2": 3.73, "asymmetry": 0.5, "isotope": "101Ru", "quadrupole_coupling_size_MHz": 41.5, "highest_NQR_line_MHz": 11.9}}}, "ground_state": {"method": "r²SCAN", "program": "dft", "energy_above_hull_meV_per_atom": 247, "magnetic_order": "antiferromagnetic"}, "notes_on_the_results": {"notes": ["By Löwdin's projections, Mn1's d orbitals hold 5.64 electrons, and dxy + dx²−y² − (dxz + dyz)/2 − dz² is +0.02, with z along the axis of Vzz; Mn2's d orbitals hold 5.67 electrons, and dxy + dx²−y² − (dxz + dyz)/2 − dz² is +0.05, with z along the axis of Vzz. These counts move charge from anions to cations, so they compare only between sites with like neighbours, and to about 0.03 electron. A positive imbalance makes Vzz more positive, but uneven p orbitals, which aren't counted, often outweigh it.", "At Cr and Ru, a coarser mesh of k-points may change the gradient by up to a quarter, or by 0.04 × 10²¹ V/m² where it is small.", "The remaining notes are on the crystal's structure and ground state.", "The crystal's relaxation began in space group F-43m with 6 atoms in the primitive cell, and didn't keep that symmetry."]}, "run_times": {"this_property": ["r²SCAN single point with electric field gradients, 2 runs (12 atoms, spin-polarised): 60 s (500 k-points) and 65 s (1,183 k-points) on 16 vCPUs.", "r²SCAN single point (12 atoms, 500 k-points, spin-polarised): 78 s on 16 vCPUs (Intel Xeon).", "Together these used 54 vCPU-minutes."]}}